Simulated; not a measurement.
{"material": "amorphous SiO₂/largely crystalline HfO₂ with an oxide layer of 50% Eu and 50% Rb", "family": "dipole layers between amorphous silica and largely crystalline hafnia", "design": {"dopant": "Eu", "codopant": "Rb", "share": 50}, "added_cations_1e14_per_cm2": {"Eu": 3.63, "Rb": 3.63}, "method": "Learned potentials made this structure. NEP89 quenched the two films, and PET-MAD relaxed them, and then, with every mass set to 25 u, melted the middle of the stack at 5000 K, held it at 3200 K for 4.5 ps, cooled it to 1400 K in 9 ps and then to 100 K, and relaxed it. r²SCAN in VASP at 420 eV (PAW, Γ point, dipole correction) then relaxed it for up to 12 steps, towards 0.12 eV/Å. Atoms tagged 0 stayed where the potentials put them, and those tagged 2 moved as one body. A threshold shift is the vacuum step of a blank, which is the same stack with a layer of HfO₂, less this stack's. The learned potential is poor for open 4f shells, so it melted Y in place of Eu, and only the DFT relaxation tells the two apart. There Eu is trivalent, with its 4f electrons held in the core, so their levels are left out of the gap. Our DFT code has no PAW file of Eu, Gd or Yb with 4f in the core, so VASP calculated these cells. The undoped ones are our DFT code's.", "check_against_measurements": "This method missed its check: for six elements, differences between mean shifts were 0.32 V off, where 0.25 was allowed and predicting no change gives 0.44. That supports a large change's direction, and not its size. The other quantities are unchecked. No measured shift was compared for Eu. No measured shift was compared for Rb.", "limits": "There is no silicon channel, gate metal or fixed charge, and the layer was put at the interface by hand. The potentials have no explicit long-range electrostatics. PET-MAD's energies favour large dipoles more than r²SCAN's do, so it probably exaggerates differences between layers. The slab's free faces can set its gap. The melt's height is fixed by an assumed volume for each oxide, which the added thickness mostly repeats.", "note": "This is one small glass. Its step scatters from glass to glass by 0.6 to 1.2 V, depending on the layer, so only the mean of many is a prediction. A state's shares are of its weight inside VASP's PAW spheres, and another division would give other shares.", "zero_of_the_shifts": "The blank only adds HfO₂ to HfO₂, which should shift nothing, yet its vacuum step lies 0.26 ± 0.05 V from that of the stack with no layer, for an unknown cause. So the zero of these shifts is unsure by about that much, and those from the blank were mostly more negative than the measured ones.", "threshold_shift_of_all_cells_V": {"mean": -1.35, "standard_error": 0.097, "cells": 124, "mean_from_the_stack_with_no_layer": -1.085}, "r2SCAN": {"vacuum_step_hafnia_less_silica_eV": 2.203, "slab_gap_eV": 2.241, "highest_filled_state_shares": {"O": 0.95, "Si": 0.0, "Hf": 0.05, "Rb": 0.0, "Eu": 0.0}, "lowest_empty_state_shares": {"O": 0.54, "Si": 0.44, "Hf": 0.0, "Rb": 0.02, "Eu": 0.0}, "threshold_shift_V": -3.788, "largest_force_left_eV_per_angstrom": 0.119, "dopants": {"Eu": {"effective_coordination_number": 5.48, "oxygen_bond_angstrom": 2.283, "share_of_its_oxygens_on_Si": 0.25, "share_of_its_oxygens_on_Hf": 0.75}, "Rb": {"effective_coordination_number": 4.76, "oxygen_bond_angstrom": 2.922, "share_of_its_oxygens_on_Si": 0.64, "share_of_its_oxygens_on_Hf": 0.41}}, "Si_O_Si_bridges": 43, "oxygens_on_one_Si": 10, "O_O_bonds": 0}, "structure_from_the_learned_potentials": {"cell_angstrom": [10.5, 10.5, 29.0], "elements": "O O Si O O O O Si O O O Si O O O Si O Si Si O O O O O O O Si O Si Si O O O Si O O Si O Si O Si O O O O Si O O Si O Si O O O O Si O O Si O O Si Si O O Si Si O Si Si O O O Hf O Hf O Hf Hf Hf Hf Hf O O O O O Hf O O O O O O O Hf O Hf O Hf O Hf O O Hf O Hf O Hf O O O Hf O O O O Hf O O O O O Hf O Hf Hf O O O Hf O Hf O O O O Hf O Hf O O O O O Rb Rb O Eu Eu Eu O Eu Rb O O O O O Rb", "tags": "0111011001111001111101001101100101010000011001100000110001111011000011011112221212222212111212112221222111221211112221221212112112111111222221211111111111111111", "positions_angstrom": [[8.967, 6.445, 8.088], [8.427, 9.585, 14.717], [5.797, 2.308, 16.471], [4.789, 6.774, 9.664], [9.405, 0.626, 7.974], [7.675, 8.128, 12.716], [9.218, 4.839, 10.146], [9.169, 3.607, 6.219], [5.308, 5.463, 5.26], [5.224, 2.205, 13.467], [6.093, 8.408, 14.964], [7.426, 6.88, 11.734], [3.598, 7.954, 11.712], [7.286, 8.563, 7.852], [1.901, 3.538, 7.501], [9.445, 1.622, 12.269], [7.256, 0.202, 9.314], [2.089, 4.323, 8.899], [8.868, 0.113, 9.417], [2.811, 9.493, 9.617], [4.008, 9.13, 7.341], [3.693, 4.608, 8.905], [6.119, 5.39, 7.693], [0.86, 5.498, 8.761], [5.223, 9.552, 10.589], [7.912, 1.64, 12.865], [3.455, 10.267, 8.336], [9.674, 3.251, 12.119], [3.659, 9.454, 11.08], [6.698, 5.622, 6.141], [3.082, 10.198, 5.179], [9.398, 0.886, 10.715], [2.336, 0.606, 7.512], [7.14, 9.127, 13.909], [7.866, 4.524, 5.794], [0.039, 0.95, 13.162], [9.377, 0.523, 6.347], [7.292, 7.122, 5.785], [1.704, 3.716, 5.898], [3.676, 7.601, 5.045], [1.979, 0.696, 5.918], [3.11, 0.058, 12.052], [5.871, 6.395, 11.936], [3.804, 6.419, 7.225], [4.608, 0.813, 8.859], [2.028, 4.506, 11.799], [5.948, 1.518, 11.118], [8.884, 2.026, 5.895], [8.414, 7.812, 8.762], [9.402, 3.874, 7.804], [4.685, 5.792, 8.416], [0.396, 0.261, 5.77], [1.806, 3.689, 10.35], [2.274, 3.576, 13.033], [2.661, 4.949, 5.336], [9.754, 5.168, 8.709], [0.123, 4.007, 5.537], [0.63, 5.411, 11.954], [6.326, 1.336, 12.727], [3.344, 5.459, 11.567], [7.743, 7.268, 10.178], [7.172, 8.71, 6.218], [9.634, 4.778, 11.702], [2.426, 1.654, 18.087], [8.358, 9.813, 5.849], [4.127, 9.036, 5.724], [3.829, 6.07, 5.642], [2.122, 2.226, 5.342], [4.408, 6.624, 11.256], [5.795, 0.433, 9.961], [5.762, 9.239, 5.552], [9.409, 9.004, 9.275], [8.467, 5.736, 12.348], [7.433, 3.182, 18.613], [0.553, 1.558, 16.312], [3.843, 9.328, 22.42], [0.341, 5.446, 23.9], [2.09, 1.491, 23.523], [3.745, 8.266, 18.624], [7.338, 4.084, 22.43], [5.548, 5.781, 19.846], [2.091, 6.743, 23.528], [9.081, 5.494, 21.948], [7.343, 7.892, 23.955], [9.079, 0.243, 21.937], [0.341, 7.889, 23.951], [3.925, 9.606, 20.246], [0.34, 4.08, 22.425], [7.263, 9.63, 20.248], [7.34, 6.79, 20.019], [5.699, 1.875, 18.142], [5.594, 8.213, 22.139], [5.602, 4.38, 18.434], [2.09, 5.493, 21.945], [2.011, 7.143, 18.257], [0.28, 8.336, 18.547], [7.338, 2.639, 23.953], [7.34, 9.33, 22.42], [9.087, 2.967, 22.136], [9.128, 5.73, 19.785], [9.09, 8.213, 22.136], [0.339, 9.329, 22.422], [7.335, 0.197, 23.894], [0.364, 4.354, 20.236], [4.984, 9.756, 15.953], [0.202, 9.543, 20.264], [9.086, 1.493, 23.522], [5.589, 2.967, 22.139], [2.173, 0.603, 19.912], [5.592, 5.496, 21.946], [9.178, 7.122, 18.112], [2.253, 4.362, 18.195], [1.933, 0.14, 16.657], [7.411, 4.33, 20.311], [3.842, 0.194, 23.893], [2.092, 2.964, 22.133], [0.341, 2.637, 23.946], [9.081, 0.514, 19.806], [5.588, 0.244, 21.935], [3.841, 7.888, 23.95], [3.447, 8.718, 16.603], [2.091, 8.214, 22.136], [3.372, 0.366, 15.233], [5.592, 6.743, 23.533], [5.406, 7.12, 18.199], [3.892, 3.146, 18.545], [5.588, 1.49, 23.523], [0.434, 9.338, 16.464], [3.8, 4.332, 20.289], [0.332, 0.196, 23.893], [5.641, 0.487, 19.788], [9.058, 4.415, 18.223], [2.029, 5.686, 19.794], [9.034, 9.74, 18.213], [0.312, 6.882, 20.054], [0.39, 1.566, 19.878], [7.337, 5.447, 23.91], [9.089, 6.744, 23.532], [3.837, 2.636, 23.952], [3.841, 4.08, 22.427], [2.088, 0.241, 21.94], [6.179, 0.882, 15.812], [3.84, 5.446, 23.902], [2.038, 9.698, 18.502], [6.199, 10.257, 13.186], [8.283, 5.625, 15.734], [3.774, 5.723, 15.912], [7.106, 3.246, 16.479], [3.142, 1.675, 13.488], [7.304, 8.282, 18.51], [9.23, 0.392, 16.259], [4.343, 2.999, 16.371], [0.392, 3.006, 18.226], [1.183, 8.035, 7.649], [3.949, 1.677, 20.058], [8.931, 1.79, 18.108], [7.332, 1.65, 20.061], [3.766, 6.839, 20.111], [5.459, 9.745, 18.02], [0.359, 8.796, 13.326]]}, "structure_after_r2SCAN": {"cell_angstrom": [10.5, 10.5, 29.0], "elements": "O O Si O O O O Si O O O Si O O O Si O Si Si O O O O O O O Si O Si Si O O O Si O O Si O Si O Si O O O O Si O O Si O Si O O O O Si O O Si O O Si Si O O Si Si O Si Si O O O Hf O Hf O Hf Hf Hf Hf Hf O O O O O Hf O O O O O O O Hf O Hf O Hf O Hf O O Hf O Hf O Hf O O O Hf O O O O Hf O O O O O Hf O Hf Hf O O O Hf O Hf O O O O Hf O Hf O O O O O Rb Rb O Eu Eu Eu O Eu Rb O O O O O Rb", "tags": "0111011001111001111101001101100101010000011001100000110001111011000011011112221212222212111212112221222111221211112221221212112112111111222221211111111111111111", "positions_angstrom": [[8.967, 6.445, 8.088], [8.153, 9.344, 14.641], [5.43, 1.934, 16.348], [4.692, 6.822, 9.625], [9.405, 0.626, 7.974], [7.463, 8.077, 12.568], [9.207, 4.801, 10.128], [9.169, 3.607, 6.219], [5.308, 5.463, 5.26], [5.34, 2.257, 13.471], [5.737, 8.234, 14.694], [7.327, 6.789, 11.659], [3.627, 8.01, 11.733], [7.286, 8.563, 7.852], [1.901, 3.538, 7.501], [9.455, 1.561, 12.266], [7.244, 0.203, 9.25], [2.092, 4.312, 8.914], [8.848, 0.114, 9.409], [2.823, 9.538, 9.648], [4.008, 9.13, 7.341], [3.702, 4.588, 8.89], [6.119, 5.39, 7.693], [0.86, 5.498, 8.761], [5.246, 9.551, 10.539], [7.942, 1.527, 12.892], [3.455, 10.267, 8.336], [9.622, 3.202, 12.111], [3.703, 9.526, 11.122], [6.698, 5.622, 6.141], [3.082, 10.198, 5.179], [9.361, 0.892, 10.69], [2.336, 0.606, 7.512], [6.869, 9.007, 13.788], [7.866, 4.524, 5.794], [0.088, 0.867, 13.075], [9.377, 0.523, 6.347], [7.292, 7.122, 5.785], [1.704, 3.716, 5.898], [3.676, 7.601, 5.045], [1.979, 0.696, 5.918], [3.256, 0.183, 12.077], [5.792, 6.237, 11.813], [3.804, 6.419, 7.225], [4.608, 0.813, 8.859], [1.968, 4.496, 11.808], [6.017, 1.55, 11.075], [8.884, 2.026, 5.895], [8.414, 7.812, 8.762], [9.402, 3.874, 7.804], [4.685, 5.792, 8.416], [0.396, 0.261, 5.77], [1.782, 3.67, 10.352], [2.269, 3.62, 13.068], [2.661, 4.949, 5.336], [9.754, 5.168, 8.709], [0.123, 4.007, 5.537], [0.553, 5.373, 11.956], [6.346, 1.315, 12.692], [3.198, 5.534, 11.495], [7.708, 7.203, 10.12], [7.172, 8.71, 6.218], [9.568, 4.725, 11.7], [2.08, 1.36, 18.004], [8.358, 9.813, 5.849], [4.127, 9.036, 5.724], [3.829, 6.07, 5.642], [2.122, 2.226, 5.342], [4.33, 6.639, 11.227], [5.807, 0.446, 9.946], [5.762, 9.239, 5.552], [9.393, 9.003, 9.283], [8.371, 5.67, 12.3], [7.019, 2.864, 18.54], [0.212, 1.31, 16.216], [3.453, 9.016, 22.309], [-0.049, 5.135, 23.789], [1.7, 1.179, 23.413], [3.357, 7.935, 18.533], [6.948, 3.772, 22.319], [5.169, 5.454, 19.742], [1.701, 6.432, 23.417], [8.691, 5.182, 21.838], [6.953, 7.58, 23.844], [8.689, -0.069, 21.826], [-0.049, 7.577, 23.84], [3.525, 9.292, 20.147], [-0.05, 3.769, 22.315], [6.873, 9.332, 20.138], [6.957, 6.468, 19.901], [5.24, 1.562, 18.01], [5.204, 7.901, 22.029], [5.19, 4.051, 18.3], [1.7, 5.181, 21.834], [1.622, 6.839, 18.186], [-0.081, 8.036, 18.473], [6.948, 2.327, 23.842], [6.95, 9.018, 22.31], [8.697, 2.655, 22.026], [8.747, 5.436, 19.7], [8.7, 7.902, 22.026], [-0.05, 9.017, 22.311], [6.945, -0.115, 23.784], [-0.021, 4.072, 20.127], [4.583, 9.362, 15.888], [-0.15, 9.243, 20.168], [8.696, 1.181, 23.412], [5.199, 2.655, 22.028], [1.8, 0.274, 19.821], [5.202, 5.184, 21.836], [8.848, 6.807, 18.01], [1.929, 4.087, 18.107], [1.552, -0.114, 16.579], [6.981, 4.025, 20.206], [3.452, -0.118, 23.782], [1.702, 2.652, 22.023], [-0.049, 2.325, 23.835], [8.7, 0.214, 19.742], [5.198, -0.068, 21.824], [3.451, 7.576, 23.84], [3.108, 8.25, 16.481], [1.701, 7.902, 22.025], [3.018, -0.017, 15.182], [5.202, 6.431, 23.422], [5.004, 6.768, 18.094], [3.51, 2.835, 18.515], [5.199, 1.178, 23.412], [0.086, 9.086, 16.366], [3.426, 4.013, 20.191], [-0.057, -0.116, 23.782], [5.236, 0.166, 19.714], [8.605, 4.129, 18.145], [1.646, 5.402, 19.718], [8.713, 9.454, 18.152], [-0.072, 6.588, 19.968], [0.024, 1.237, 19.775], [6.948, 5.135, 23.8], [8.7, 6.432, 23.422], [3.448, 2.324, 23.842], [3.451, 3.768, 22.316], [1.698, -0.071, 21.83], [5.794, 0.485, 15.717], [3.451, 5.134, 23.791], [1.683, 9.39, 18.377], [6.111, 10.233, 13.03], [7.764, 5.24, 15.667], [3.238, 5.42, 15.898], [6.761, 2.838, 16.398], [3.224, 1.736, 13.761], [6.933, 7.972, 18.368], [8.831, 0.179, 16.23], [3.977, 2.583, 16.022], [0.012, 2.753, 18.146], [1.233, 8.058, 7.89], [3.567, 1.37, 19.99], [8.535, 1.51, 18.091], [6.898, 1.336, 19.947], [3.391, 6.524, 20.011], [5.011, 9.426, 17.928], [0.194, 8.693, 13.467]]}, "run_times": ["melt and quench of 2 cells with the learned potential PET-MAD, 64 runs (160 atoms): 1,997 to 6,272 s each on 4 vCPUs (AMD EPYC, Intel Xeon).", "r²SCAN relaxation in VASP, 124 runs (160 atoms): 859 to 5,820 s each on 16 vCPUs (AMD EPYC, Intel Xeon).", "HSE06 single point in VASP, 4 runs (160 atoms): 1,174 to 1,704 s each on 16 vCPUs (AMD EPYC).", "r²SCAN relaxation in VASP, with no result as it passed its time limit: 24,004 s on 16 vCPUs (AMD EPYC)."]}